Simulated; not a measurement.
{"formula": "WMoTe2Se2", "space_group": "P-6m2", "property": "point defect", "of": {"defect": "Nb on W's site"}, "method": {"name": "r²SCAN+rVV10 supercell at one k-point, searched from several starting structures in PBEsol, corrected for its size, and set against HSE06's band edges", "program": "VASP 6.6.1, with our DFT code for the band edges and the permittivity, and pydefect 0.10.1 for the correction", "known_error": "Twenty-four acceptors' levels were 0.26 eV from measured ones on average, and mostly too deep; formation energies were 0.5 eV off for Schottky and Frenkel pairs, nearly all in halides, and a like calculation of neutral oxygen vacancies was 0.8 eV off."}, "notes": ["Charges from +1 to −1 were calculated, in a supercell of 54 atoms whose images lie 10.2 Å apart. There, at one mean-value k-point, away from Γ, VASP relaxed nine defect structures with PBEsol, and then, with r²SCAN+rVV10, the best at each charge that the defect held. A relaxation stops, often at its first step in the second functional, once it is predicted to gain under 4 meV more in the first or 8 meV in the second, and that gain is counted. One that runs out of steps may have up to 50 meV left. The size correction (after Kumagai and Oba) uses a static permittivity of 7.5 to 18.2 by axis.", "Where Nb has a partly filled d or f shell, its levels are less sure, since r²SCAN misplaces such a shell.", "Each charge's spin was chosen at a k-point that splits degenerate levels, and in PBEsol unless another came close there, so a higher one may be the true one. Only the nearest neighbours are listed, so longer bonds may be left out.", "The remaining notes are on the crystal's structure and ground state.", "Without spin–orbit coupling, a narrow gap in r²SCAN+rVV10 of a compound of Sb, Te, Hg or Tl can be too wide as well as too narrow.", "With spin–orbit coupling a gap in r²SCAN+rVV10 is usually too narrow, so it needn't be nearer the real one than the gap without."], "caution": "Some of these results are doubtful; see the notes after them.", "structure": {"cell": {"a": 3.412, "c": 13.708}, "sites": [["W", "1a", 0, 0, 0], ["Mo", "1d", "1/3", "2/3", 0.5], ["Te", "2g", 0, 0, 0.3655], ["Se", "2h", "1/3", "2/3", 0.1187]], "relaxed_in": "r²SCAN+rVV10", "starting_structure": "a calculated one from the Alexandria database"}, "values": {"host_band_gap_eV": 1.06, "stable_charges": [0, -1], "transition_levels": [{"charges": "0/-1", "above_valence_band_eV": 0.07, "below_conduction_band_eV": 0.98, "kind": "shallow acceptor"}], "formation_energy_with_fermi_level_at_valence_band_top_eV": {"0": -0.09, "-1": -0.01}, "formation_energy_with_fermi_level_in_mid_gap_eV": -0.54, "growth_for_these_energies": {"favours_the_defect": "most", "chemical_potentials_from_elements_at_0_K_eV": {"Nb": -1.47, "W": -0.25}, "in_equilibrium_with": ["the phases into which the crystal would decompose, in its place", "solid MoTe₂ from the Materials Project", "solid WSe₂ from the Materials Project", "solid Nb₅Se₈ (structure by analogy)", "solid NbTe₄ from the Materials Project", "solid W₂MoSe₆ from our own calculations"]}}, "ground_state": {"method": "r²SCAN+rVV10", "program": "our DFT code", "energy_above_hull_meV_per_atom": 35, "magnetic_order": "none"}, "notes_on_the_results": {"notes": ["Aligned by the mean electrostatic potential, HSE06's valence-band top lies 0.18 eV below r²SCAN+rVV10's, and its conduction-band bottom 0.11 eV above r²SCAN+rVV10's, whose gap is 0.76 eV with the supercell's settings. These values leave out spin–orbit coupling, which narrows the ground state's gap by 0.13 eV. Unless it is said below, a deep level stays put while those edges move, so its depth changes by that edge's shift.", "The level (0/−1) is shallow: no deeper state of its hole was found by a search that began in PBEsol, and a hydrogen-like model with a calculated band mass of 1 free-electron masses binds it by roughly 0.074 eV.", "At a charge of −1, it has 6 Se at 2.60 Å, where W had 6 Se at 2.56 Å.", "These energies put the crystal 35 meV per atom above its competing phases of other formulas, so it is taken as level with them, which narrows the chemical potentials' range or fixes them.", "When neutral it costs about nothing, so it mixes freely with the host."]}, "run_times": {"this_property": ["Our DFT code, r²SCAN single point, 2 runs (6 atoms): 8 s (98 k-points) and 11 s (363 k-points) on 4 vCPUs (AMD EPYC).", "Our DFT code, r²SCAN single point with band energies, 2 runs (6 atoms, 243 k-points): 10 s (bands at 18 k-points) and 21 s (bands at 98 k-points) on 4 vCPUs (AMD EPYC).", "Our DFT code, HSE06 single point with band energies (6 atoms, 128 k-points, bands at 3 k-points): 1.7 min on 16 vCPUs (Intel Xeon).", "Our DFT code, HSE06 single point (6 atoms, 128 k-points): 29 s on 16 vCPUs (AMD EPYC).", "Our DFT code, r²SCAN single point with band energies (6 atoms, 243 k-points, bands at 4 k-points): 10 s on 4 vCPUs (Intel Xeon).", "Our DFT code, r²SCAN DFPT Γ-point phonons, permittivity and Born charges with their ground state (6 atoms, 363 k-points, further k-points of its own for the field's response): 38 s on 16 vCPUs (AMD EPYC).", "pydefect, finite-size charge corrections, 8 runs: 3 to 4 s each on 4 vCPUs (AMD EPYC), summing to 25 s.", "Its runs, timed or not, include those on the perfect crystal, and any on an element, but not those behind its hull of competing phases."]}}